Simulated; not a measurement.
{"formula": "Al6(BO3)5F3", "space_group": "P6_3/m", "property": "surface energy and band edges", "of": {"face": "(1 1 -2 1)", "termination": "Al (out of AlB), with 2 O (out of O3F) at 0.42 Å, O (out of Al2BO4) at 0.77 Å, B at 1.47 Å, half a plane of B4O6 at 1.63 Å, OF at 2.17 Å, O at 2.38 Å, AlO at 2.46 Å, Al2BO3 (out of Al2BO4) at 2.71 Å, OF (out of O3F) at 2.99 Å, Al2O2 at 3.21 Å, B (out of AlB) at 3.37 Å and F at 3.48 Å beneath it as cut"}, "method": {"name": "r²SCAN on a slab", "program": "dft"}, "notes": ["The cut isn't flat, but goes round some atoms.", "The cut breaks 16.1 Al–O (1.86 to 1.93 Å) and 1.5 Al–F (1.81 Å) bonds per nm², for the two new faces together.", "The slab is bare and stoichiometric. A learned potential (PET-OMat) chose its cut and starting positions, from which r²SCAN relaxed it, with its middle held.", "The remaining notes are on the crystal's structure and ground state.", "The gap in r²SCAN is typically 20 to 30% too narrow, by our tests."], "caution": "Some of these results are doubtful; see the notes after them.", "values": {"surface_energy_J_per_m2": null, "ionisation_energy_eV": null, "electron_affinity_eV": null}, "structure": {"cell": {"a": 8.558, "c": 8.172}, "sites": [["Al", "12i", 0.0152, 0.3525, 0.0753], ["B", "4f", "1/3", "2/3", 0.5543], ["B", "6h", 0.2335, 0.231, 0.25], ["O", "6h", 0.3029, 0.1167, 0.25], ["O", "12i", 0.0884, 0.8035, 0.1017], ["O", "12i", 0.1501, 0.561, 0.5545], ["F", "6h", 0.1128, 0.5001, 0.25]], "relaxed_in": "r²SCAN", "starting_structure": "a measured one from the Crystallography Open Database", "slab": {"atoms": 290, "thickness_A": 19.0, "surface_cell": {"a": 11.83, "b": 11.83, "gamma": 77.6}}}, "ground_state": {"method": "r²SCAN", "program": "dft", "energy_above_hull_meV_per_atom": 0, "magnetic_order": "none"}, "notes_on_the_results": {"notes": ["More than 3.5 Å below the face, neighbouring atoms move 2.3 Å against each other as the slab relaxes, so it may no longer be a piece of this crystal. So its figures are unreliable, and none is given as a value."], "on_the_method": {"known_error": "None applies, since it gives no value."}}, "run_times": {"this_property": ["The learned potential PET-OMat, first guess at the structure, which DFT may not use (58 atoms): 14 s on 4 vCPUs (AMD EPYC).", "The learned potential PET-OMat, screening and relaxations of candidate slabs, 5 runs: from 8 s (at most 128 atoms) to 17 min (at most 200 atoms, 3 faces) on 16 vCPUs, summing to 32 min.", "r²SCAN relaxation in a fixed cell, 6 runs (4 k-points, cell with vacuum): from 16 s (116 atoms, 7 steps) to 6.9 min (290 atoms, 14 steps) on 16 vCPUs, summing to 10 min.", "r²SCAN single point, 12 runs: from 6 s (58 atoms, 36 k-points) to 21 min (290 atoms, 25 k-points, cell with vacuum) on 16 vCPUs, summing to 33 min.", "r²SCAN single point, 2 runs (58 atoms): 12 s (3×3×3 k-mesh) and 29 s (28 k-points) on 4 vCPUs (AMD EPYC).", "r²SCAN single point with band energies, 3 runs (cell with vacuum): from 81 s (174 atoms, 9 k-points, bands at 8 k-points) to 2.7 min (290 atoms, 4 k-points, bands at 14 k-points) on 16 vCPUs, summing to 6.5 min.", "r²SCAN single point with band energies (58 atoms, 3×3×3 k-mesh, bands at 1 k-point): 18 s on 4 vCPUs (AMD EPYC).", "HSE06 single point with band energies (58 atoms, 3×3×3 k-mesh, bands at 1 k-point): 57 s on 16 vCPUs (AMD EPYC).", "HSE06 single point, 2 runs (116 atoms, 4 k-points, cell with vacuum): 63 s to 2.7 min each on 16 vCPUs (Intel Xeon).", "Together these used 23 vCPU-hours.", "These runs were for 4 cuts of its faces together."]}}